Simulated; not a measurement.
{"formula": "TiFeGe", "space_group": "Pnma", "property": "Bader charges", "method": {"name": "r²SCAN, with Bader's analysis of the density", "program": "our DFT code", "known_error": "In our tests on over 100 crystals, our DFT code's and VASP's mean charges of an element differed by 0.01 e in the median, and by about 0.3 e at most, in perchlorates, where our DFT code's match a calculation with all the electrons."}, "notes": ["A Bader charge is not an oxidation state: in a salt it's usually smaller, and in an alloy it also counts how the atoms share the space.", "Our own script averages the atoms' charges, and gives any maximum of the density on a bond between two like atoms of a non-metal or metalloid to those atoms.", "Electrons between the atoms, as in an electride, count as an atom's unless the density has a maximum there.", "The remaining notes are on the crystal's structure and ground state.", "r²SCAN can give a metal moments that are too large, or that the real one lacks, and can choose the wrong order."], "caution": "The crystal's structure or ground state is in some doubt; see the notes after the results.", "values": {"mean_charges_e": {"Ti": 1.35, "Fe": -0.06, "Ge": -1.28}, "mean_basin_volumes_Å3": {"Ti": 10.6, "Fe": 13.2, "Ge": 19.1}}, "structure": {"cell": {"a": 6.41, "b": 3.537, "c": 7.566}, "sites": [["Ti", "4c", -0.0481, 0.25, 0.1758], ["Fe", "4c", 0.3734, 0.25, 0.9419], ["Ge", "4c", 0.2549, 0.25, 0.6333]], "relaxed_in": "r²SCAN", "starting_structure": "a calculated one from the Alexandria database"}, "ground_state": {"method": "r²SCAN", "program": "our DFT code", "energy_above_hull_meV_per_atom": 0, "magnetic_order": "ferromagnetic"}, "notes_on_the_results": {"notes": ["The remaining notes are on the crystal's structure and ground state.", "The crystal's relaxation moved far from the starting structure."]}, "run_times": {"this_property": ["Our DFT code, r²SCAN single point with Bader charges (12 atoms, 540 k-points, spin-polarised): 50 s on 16 vCPUs (AMD EPYC)."]}}